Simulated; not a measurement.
{"formula": "K4HfSe4", "space_group": "P4_2/nmc", "property": "spin–orbit splittings at the band edges", "method": {"name": "r²SCAN with spin–orbit coupling", "program": "dft", "known_error": "In our tests on 11 semiconductors with no atom heavier than tellurium, r²SCAN's split-off energies were typically 5% under the measured ones (in Carrier and Wei, arXiv:cond-mat/0403409), while its gaps are usually too narrow, and its spin splittings have had only one test against measurement (Sakano et al., arXiv:1205.3005)."}, "notes": ["The bands, and so the gap, were made self-consistent with spin–orbit coupling, with no atom moved.", "The crystal has an inversion, which with time reversal keeps every level twofold, so no band's spins are split.", "The remaining notes are on the crystal's structure and ground state.", "The gap in r²SCAN+rVV10 is typically 20 to 30% too narrow, by our tests."], "caution": "Some of these results are doubtful; see the notes after them.", "values": {"r²SCAN_gap_without_the_coupling_eV": 3.33, "r²SCAN_gap_with_the_coupling_eV": 3.31, "valence_top_at": "Γ", "conduction_bottom_at": "Γ", "valence_spin_splitting_meV": 0, "valence_spin_splitting_coefficient_α_eV_Å": 0, "conduction_spin_splitting_meV": 0, "conduction_spin_splitting_coefficient_α_eV_Å": 0}, "structure": {"origin_choice": 2, "cell": {"a": 9.177, "c": 7.269}, "sites": [["K", "8g", 0.25, 0.0269, 0.6037], ["Hf", "2a", 0.75, 0.25, 0.75], ["Se", "8g", 0.25, 0.5281, 0.0505]], "relaxed_in": "r²SCAN+rVV10", "starting_structure": "a calculated one from the Alexandria database"}, "ground_state": {"method": "r²SCAN+rVV10", "program": "dft", "energy_above_hull_meV_per_atom": 6, "magnetic_order": "none"}, "notes_on_the_results": {"notes": ["Without the coupling, the valence edge at Γ has three levels within 140 meV. With it, the second pair of levels there lies 89 meV lower than the first, and the third 252 meV lower. The closest fit to one threefold level has a split-off energy of 182 meV. That doesn't count as a value, since without the coupling another level lies only 243 meV beyond them, and may be among those pairs.", "Without the coupling, the conduction edge isn't a threefold level that lies clear of the other bands, so it gets no split-off energy.", "The remaining notes are on the crystal's structure and ground state.", "The crystal lies 6 meV per atom above another structure of this formula, one built by analogy with a form of K₄SnSe₄, in space group Pnma."]}, "run_times": {"this_property": ["r²SCAN single point, 2 runs (18 atoms): 28 s (72 k-points) and 35 s (16 k-points) on 4 vCPUs.", "r²SCAN single point with band energies (18 atoms, 16 k-points, bands at 27 k-points): 10 s on 16 vCPUs (AMD EPYC).", "r²SCAN single point with band energies (18 atoms, 16 k-points, bands at 3 k-points): 24 s on 4 vCPUs (Intel Xeon Platinum 8259CL).", "r²SCAN+SOC single point with band energies (18 atoms, 16 k-points, with a search for the band edges over many further k-points): 31 s on 16 vCPUs (Intel Xeon).", "Together these used 17 vCPU-minutes."]}}